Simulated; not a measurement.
{"formula": "Zr5Ni4Al", "space_group": "P4/m", "property": "relaxed structure and formation energy", "method": {"name": "r²SCAN", "program": "dft", "known_error": "On alloys and other crystals with few anions or none in our tests, it missed measured formation enthalpies by 0.05 eV per atom and volumes by 1.5% on average."}, "notes": ["A learned potential took the relaxation's first steps, and DFT finished it. No distortion of lower symmetry was looked for, except any that an order of spins or orbitals brings, so the crystal may be unstable against one.", "The hull is built from a list of measured and predicted phases of these elements, in the same method. Most of those were relaxed by a learned potential and then loosely by DFT, which in a few left the potential's cell as it was.", "In our tests the cohesive energies of 22 transition metals missed by 0.4 eV per atom on average, and a compound carries its elements' errors in proportion.", "The states at the Fermi level are averaged over about 0.1 eV.", "A label such as Zr1 counts that element's sites, in the structure's order.", "The formation energy is relative to ω-Zr (lower in r²SCAN than its usual form), ferromagnetic fcc Ni and fcc Al."], "caution": "Some of these results are doubtful; see the notes after them.", "structure": {"cell": {"a": 7.159, "c": 3.317}, "sites": [["Zr", "1a", 0, 0, 0], ["Zr", "4k", 0.1879, 0.3522, 0.5], ["Ni", "4j", 0.1225, 0.6319, 0], ["Al", "1c", 0.5, 0.5, 0]], "relaxed_in": "r²SCAN", "before_relaxation": {"source": "a calculated one from the Materials Project", "space_group": "P4/m", "cell": {"a": 7.189, "c": 3.359}, "sites": [["Zr", "1a", 0, 0, 0], ["Zr", "4k", 0.1892, 0.3531, 0.5], ["Ni", "4j", 0.1222, 0.6322, 0], ["Al", "1c", 0.5, 0.5, 0]]}}, "values": {"formation_energy_eV_per_atom": -0.467, "energy_above_hull_meV_per_atom": 15, "cohesive_energy_eV_per_atom": 5.53, "band_gap_eV": 0.0, "states_at_fermi_level_per_eV_per_atom": 0.59, "unenhanced_sommerfeld_coefficient_mJ_per_K2_per_mol_of_atoms": 1.4, "density_g_per_cm3": 7.01, "volume_Å3_per_atom": 17.0, "magnetic_order": "none", "dimensions_of_bonding": 3, "is_polar": false, "nearest_neighbours_Å": {"Ni–Ni": 2.58, "Zr–Ni": 2.64, "Ni–Al": 2.86}, "neighbours": {"Zr1": "4 Ni at 2.78 Å and 10 Zr (8 at 3.30 and 2 at 3.32 Å)", "Zr2": "6 Ni (2 at 2.64, 2 at 2.67 and 2 at 2.77 Å), 2 Al at 2.98 Å and 7 Zr at 3.30 to 3.50 Å", "Ni": "1 Ni at 2.58 Å, 7 Zr at 2.64 to 2.78 Å and 1 Al at 2.86 Å", "Al": "4 Ni at 2.86 Å, 8 Zr at 2.98 Å and 2 Al at 3.32 Å"}, "lowest_mixture_of_other_formulas": [{"formula": "ZrNi", "space_group": "Cmcm", "share_of_atoms": 0.75, "formation_energy_eV_per_atom": -0.456, "structure_is_from": "the Materials Project"}, {"formula": "Zr4Al3", "space_group": "P6/mmm", "share_of_atoms": 0.175, "formation_energy_eV_per_atom": -0.512, "structure_is_from": "the Materials Project"}, {"formula": "ZrNiAl", "space_group": "P-62m", "share_of_atoms": 0.075, "formation_energy_eV_per_atom": -0.677, "structure_is_from": "the Materials Project"}], "energy_above_that_mixture_meV_per_atom": 15}, "notes_on_the_results": {"notes": ["Learned potentials relaxed some other structures of this formula and put them higher, and DFT didn't calculate them, so one may still be lower.", "No lower state came from starting with parallel or opposed spins."]}, "run_times": {"relaxation_and_ground_state": ["r²SCAN single point, 6 runs (10 atoms): from 7 s (192 k-points, light settings) to 36 s (192 k-points, spin-polarised, light settings) on 4 vCPUs (AMD EPYC), summing to 2.1 min.", "r²SCAN single point, 4 runs (20 atoms, 96 k-points, spin-polarised, light settings): 19 to 40 s each on 16 vCPUs (AMD EPYC), summing to 1.8 min.", "r²SCAN relaxation (10 atoms, 216 k-points, 6 steps): 34 s on 16 vCPUs (AMD EPYC).", "r²SCAN single point with band energies (10 atoms, 252 k-points, bands at 188 k-points): 19 s on 16 vCPUs (AMD EPYC).", "Together these used 50 vCPU-minutes."]}}